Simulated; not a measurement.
{"formula": "YTl3", "space_group": "Pm-3m", "property": "optical response and colour of a metal", "method": {"name": "r²SCAN", "program": "dft", "known_error": "In our tests on 21 metals, its reflectance near 633 nm missed the measured one by 4 percentage points in the median, but by 19 to 28 in copper, TiN and AuAl₂, and in an earlier test by 38 in VN."}, "notes": ["The spectrum is that of independent particles, without local fields or spin–orbit coupling. The free electrons' damping isn't calculated, but taken as 0.1 eV. The transitions between bands are smeared by 0.1 eV, and their lifetimes, which would smooth peaks and dips, are left out.", "A reflectance is a flat surface's at normal incidence, and the colour is that of its mirror reflection in daylight. They and ε are means over polarisations. The film is free-standing and has that mean ε, and the sunlight is AM1.5G. The sphere is far smaller than the wavelength, and a value for a range is a mean over photon energy.", "The lowest plasmon is taken as the first energy at which ε₁ rises through zero with an ε₂ under 2, or under 5 if that zero is sharp. The strongest peak of energy loss can lie far higher. Over 8 eV ε₁ often grazes zero, so the plasmon can be many eV wide, and another zero could have counted. Its energy hasn't been tested against measurement."], "caution": "The crystal's structure or ground state is in some doubt; see the notes after the results.", "values": {"unscreened_plasma_energy_of_free_electrons_eV": 6.52, "lowest_plasmon_eV": 11.1, "interband_onset_eV": null, "reflectance_percent": {"450 nm": 65, "550 nm": 72, "633 nm": 75, "650 nm": 75}, "permittivity_at_633_nm": {"ε1": -18, "ε2": 19}, "interband_ε2": {"0.5 eV": 112, "0.75 eV": 46, "1 eV": 40, "1.25 eV": 34, "1.5 eV": 26, "2 eV": 17, "3 eV": 9.6, "5 eV": 5.4}, "plasmonic_quality_−ε1/ε2_at_633_nm": 0.98, "colour_CIELAB": {"L*": 88, "a*": -1, "b*": 6, "C*": 6}, "sunlight_absorbed_by_an_opaque_piece_percent": 24, "daylight_through_a_10_nm_film_percent": 24, "absorption_of_a_small_sphere_in_water_um2_per_um3": {"400 to 700 nm": 16, "700 to 1350 nm": 2.9}, "mean_interband_ε2_from_800_to_2500_nm": 43}, "structure": {"cell": {"a": 4.732}, "sites": [["Y", "1a", 0, 0, 0], ["Tl", "3c", 0, 0.5, 0.5]], "relaxed_in": "r²SCAN", "starting_structure": "a measured one from the Crystallography Open Database"}, "ground_state": {"method": "r²SCAN", "program": "dft", "energy_above_hull_meV_per_atom": 0, "magnetic_order": "none"}, "notes_on_the_results": {"notes": ["With the transitions between bands, the lowest plasmon lies at 11.10 eV, where the mean ε₁ rises through zero and ε₂, with the free electrons' part, is 0.40.", "The mean ε₂ of the transitions between bands is already over 1 at 0.3 eV, the lowest energy that is looked at, so no onset is given. A clear window, in which it stays under 1 just above the plasmon, is looked for only where the plasmon lies under 5 eV.", "The absorption of a small sphere of it in water has no strong, clear peak between 0.5 and 5 eV, but rises to 95 μm² per μm³ by 5 eV. The sphere's plasmon needs ε₁ near −3.5 and a small ε₂.", "The remaining notes are on the crystal's structure and ground state.", "Learned potentials relaxed some other structures of this formula and put them higher, and DFT didn't calculate them, so one may still be lower.", "Spin–orbit coupling takes the ground state's density of states at the Fermi level from 0.49 to 0.60 per eV per atom."]}, "run_times": {"this_property": ["r²SCAN single point with independent-particle optics (4 atoms, 9×9×9 k-mesh, 35 empty bands): 2.0 min on 4 vCPUs (AMD EPYC)."]}}